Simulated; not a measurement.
{"series": "Knocking atoms off bare anatase TiO₂(001), along the normal", "what_changes": "the kicked atoms", "about": "These values are gathered from the members' own records, and the series may have further members that aren't given here. A pair of members is compared in the methods that have both. The methods disagree on it if two put it in opposite orders, each by more than any stated margin, and it's otherwise too close to tell if one is within that margin. Signs are counted likewise. A percentage is null where the mean size is within the margin. Agreement between methods doesn't show that they're right.", "quantities": [{"quantity": "the least kick that takes it off, in eV", "methods_and_checks": ["Molecular dynamics in r²SCAN in VASP, on few k-points, with each threshold found to within 3%. Where surfaces are compared, each has one site, chosen for its few bonds to the host, and beside a foreign atom if any is. It needn't be the easiest site. A group's atoms all get the same velocity, and the threshold for a recoil of just one of them could be quite different. A sample was searched again in other functionals. Three thresholds in r²SCAN were checked against electron-beam damage. A threshold's largest part is the energy to free an atom, which was checked by 24 elements' cohesive energies, without zero-point or spin–orbit terms. In r²SCAN those are a mean of 0.36 eV (6%) off, and the differences between elements 0.51 eV (25%), of which 94% have the right sign. The three thresholds meet the marks that were set beforehand, and those differences miss theirs, of 20%. Neither check has a surface of this sort, so it's unchecked."], "members": [{"member": "O from atom 81, with 3 bonds to Ti", "r²SCAN": 11.0}, {"member": "O from atom 99, with 2 bonds to Ti", "r²SCAN": 9.92}, {"member": "Ti from atom 90, with 5 bonds to O", "note": "TiO leaves. After a weaker kick it comes back while moving fast sideways, and might then bounce off.", "r²SCAN": 21.3}]}, {"quantity": "the frozen removal energy, in eV", "methods_and_checks": ["In VASP, on few k-points. The energy to take the kicked atoms far away with every atom frozen, theirs and the slab's, as single points on the r²SCAN structure. The slab and the free atoms are each neutral, and each the lowest that a few starting spins led to. The other methods start from r²SCAN's electronic states, and only rVV10 has long-range dispersion. Nothing relaxes, so it's more than a desorption energy. It can't be measured."], "members": [{"member": "O from atom 81, with 3 bonds to Ti", "r²SCAN": 8.55, "r²SCAN+rVV10": 8.67, "PBEsol": 8.89, "RPBE": 7.81, "HSE06": 8.25}, {"member": "O from atom 99, with 2 bonds to Ti", "r²SCAN": 8.67, "r²SCAN+rVV10": 8.76, "PBEsol": 9.05, "RPBE": 8.22, "HSE06": 8.13}, {"member": "Ti from atom 90, with 5 bonds to O", "r²SCAN": 20.75, "r²SCAN+rVV10": 20.98, "PBEsol": 21.41, "RPBE": 19.41, "HSE06": 20.64}], "agreement": {"margin": 0.1, "all methods": {"on_each_member's_sign": {"agree": 3, "disagree": 0}, "on_each_pair's_order": {"agree": 2, "disagree": 1}}, "r²SCAN+rVV10 against r²SCAN": {"on_each_member's_sign": {"agree": 3, "disagree": 0}, "on_each_pair's_order": {"agree": 2, "disagree": 0, "too_close_to_tell": 1}, "mean_difference": 0.147, "mean_absolute_difference_as_percent_of_the_mean_size": 1.2, "mean_absolute_difference_in_changes_between_members_as_percent_of_their_mean_size": 1.1}, "PBEsol against r²SCAN": {"on_each_member's_sign": {"agree": 3, "disagree": 0}, "on_each_pair's_order": {"agree": 3, "disagree": 0}, "mean_difference": 0.46, "mean_absolute_difference_as_percent_of_the_mean_size": 3.6, "mean_absolute_difference_in_changes_between_members_as_percent_of_their_mean_size": 2.6}, "RPBE against r²SCAN": {"on_each_member's_sign": {"agree": 3, "disagree": 0}, "on_each_pair's_order": {"agree": 3, "disagree": 0}, "mean_difference": -0.843, "mean_absolute_difference_as_percent_of_the_mean_size": 6.7, "mean_absolute_difference_in_changes_between_members_as_percent_of_their_mean_size": 7.3}, "HSE06 against r²SCAN": {"on_each_member's_sign": {"agree": 3, "disagree": 0}, "on_each_pair's_order": {"agree": 2, "disagree": 1}, "mean_difference": -0.317, "mean_absolute_difference_as_percent_of_the_mean_size": 2.5, "mean_absolute_difference_in_changes_between_members_as_percent_of_their_mean_size": 3.5}}}]}